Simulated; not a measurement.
{"formula": "AgMgVO4", "space_group": "Pnma", "property": "point defect", "of": {"defect": "Tb on Ag's site"}, "method": {"name": "r²SCAN supercell at one k-point, searched from several starting structures in PBEsol, corrected for its size, and set against HSE06's band edges, with the 4f electrons of Tb held in the core, as many as Tb³⁺ has", "program": "VASP 6.6.1, with our DFT code for the band edges and the permittivity, and pydefect 0.10.1 for the correction", "known_error": "This sort of defect wasn't checked systematically, but donors' levels deeper than 0.1 eV were 0.4 eV from measured ones on average, and anion vacancies' 0.6 eV; any level at which the 4f shell of Tb gains or loses an electron is missing, and so is any charge that needs one; formation energies were 0.5 eV off for Schottky and Frenkel pairs, nearly all in halides, and a like calculation of neutral oxygen vacancies was 0.8 eV off."}, "notes": ["Charges from +2 to −4 were calculated, in a supercell of 112 atoms whose images lie 11.6 Å apart. There, at one mean-value k-point, away from Γ, VASP relaxed 34 defect structures with PBEsol, and then, with r²SCAN, the best at each charge that the defect held. A relaxation stops, often at its first step in the second functional, once it is predicted to gain under 4 meV more in the first or 8 meV in the second, and that gain is counted. One that runs out of steps may have up to 50 meV left. The size correction (after Kumagai and Oba) uses a static permittivity of 13 to 30 by axis.", "The 4f electrons of Tb are held in the core, so any band edge, level or trapping that they would bring is left out.", "Each charge's spin was chosen at a k-point that splits degenerate levels, and in PBEsol unless another came close there, so a higher one may be the true one. Only the nearest neighbours are listed, so longer bonds may be left out. In such a compound of V, HSE06's gap may be too wide as well as too narrow, and the levels' depths err with it. The edges' error also passes into the formation energies of charged states, and of those with a shallow or localised carrier.", "The remaining notes are on the crystal's structure and ground state.", "r²SCAN puts Cu's and Ag's filled d levels too high, so such a compound's gap is typically 0.8 to 1.5 eV too narrow, and can close."], "caution": "Some of these results are doubtful; see the notes after them.", "values": {"host_band_gap_eV": 3.82, "stable_charges": [2, 1, 0], "further_charges_may_be_stable": true, "transition_levels": [{"charges": "+2/+1", "above_valence_band_eV": 2.5, "below_conduction_band_eV": 1.31}, {"charges": "+1/0", "above_valence_band_eV": 2.79, "below_conduction_band_eV": 1.03}], "formation_energy_with_fermi_level_at_valence_band_top_eV": {"+2": -1.1, "+1": 1.41, "0": 4.2}, "formation_energy_with_fermi_level_in_mid_gap_eV": 2.72, "growth_for_these_energies": {"chemical_potentials_from_elements_at_0_K_eV": {"Tb": -9.75, "Ag": 0.0}, "in_equilibrium_with": ["the phases into which the crystal would decompose, in its place", "elemental Ag", "solid Ag₃VO₄ from the Materials Project", "solid Mg₃V₂O₈ from the Materials Project", "solid Mg₂V₂O₇ from the Materials Project", "solid TbVO₄ from the Materials Project"]}, "unpaired_electrons_outside_4f_shells": {"+2": 0, "+1": 1, "0": 2}, "capture_of_a_carrier": {"charge_before": 1, "captures": "hole", "zero_phonon_line_eV": 2.51, "relaxation_energy_eV": 0.92, "mean_phonon_energy_meV": 69, "huang_rhys_factor": 13.4, "classical_barrier_to_nonradiative_capture_eV": 0.68, "emission_peak_if_radiative_eV": 1.59, "emission_width_at_300_K_eV": 0.63}}, "structure": {"cell": {"a": 9.408, "b": 6.705, "c": 5.315}, "sites": [["Ag", "4c", 0.1507, 0.25, 0.4973], ["Mg", "4a", 0, 0, 0], ["V", "4c", 0.3218, 0.25, 0.023], ["O", "4c", 0.1348, 0.25, 0.0584], ["O", "4c", 0.3841, 0.25, 0.7141], ["O", "8d", 0.1144, 0.5516, 0.6833]], "relaxed_in": "r²SCAN", "starting_structure": "a calculated one from the Materials Project"}, "ground_state": {"method": "r²SCAN", "program": "our DFT code", "energy_above_hull_meV_per_atom": 11, "magnetic_order": "none"}, "notes_on_the_results": {"notes": ["Aligned by the mean electrostatic potential, HSE06's valence-band top lies 0.80 eV below r²SCAN's, and its conduction-band bottom 0.44 eV above r²SCAN's, whose gap is 2.58 eV with the supercell's settings. Unless it is said below, a deep level stays put while those edges move, so its depth changes by that edge's shift.", "At a charge of +2, it has 5 O at 2.20 to 2.51 Å, where Ag had 4 O at 2.28 to 2.48 Å. At a charge of +1, with one unpaired electron and 88% of the atoms' spin on one V, it has 7 O at 2.22 to 2.54 Å, where Ag had 4 O at 2.28 to 2.48 Å, and lies 0.3 Å off the site. At a charge of 0, with two unpaired electrons and 89% of the atoms' spin on two V, it has 9 O at 2.26 to 2.68 Å, where Ag had 4 O at 2.28 to 2.48 Å. At a charge of −1, with three unpaired electrons and 76% of the atoms' spin on three V, it has 6 O at 2.20 to 2.60 Å, where Ag had 4 O at 2.28 to 2.48 Å.", "By these energies the crystal can't form from O₂ at 1000 K and 1 bar (−1.10 eV for O), so, of the growths that its competing phases allow, the one that needs the least of that gas is taken, whether or not it is the best. The competing phases have Tb only as trivalent, so a real phase with another valence could raise the defect's least cost. These energies put the crystal 11 meV per atom above its competing phases of other formulas, which is within the functional's error, so it is taken as level with them, which narrows the chemical potentials' range or fixes them.", "At a charge of +1 the defect can capture a hole from the valence-band top, which frees 2.51 eV. The atoms then move, by 3.0 amu^½ Å in mass-weighted distance, and give 0.92 eV to phonons, so the emission peaks at 1.59 eV. Of that relaxation, 0.25 eV is the correction for the cell's size, mostly for the ions' polarisation beyond it. The motion and its forces are only those within the cell. By the forces that set off that motion, the phonons' mean energy is 69 meV, and so the Huang–Rhys factor is 13. That makes the band 0.59 eV wide at half its height in the cold, and 0.63 eV at 300 K. The two states' parabolas cross 0.68 eV up, which is the classical barrier to capture without light. Any error in HSE06's gap passes into these energies. Stiff modes rule the phonons' mean energy, so the Huang–Rhys factor is a lower bound. This isn't the light of a transition within Tb's own d or f shells, which wasn't calculated. The hole is taken from its band's edge, though by this method it first traps itself in this crystal, by 0.46 eV, which would lower the zero-phonon line by as much. In our tests in GaN, this method's emission peaks were 0.15 to 0.9 eV too low.", "These further numbers aren't settled. A state at a charge of −3 isn't counted, since some of the charge is in a band. If it is counted, then by r²SCAN's own states, at +2, +1, 0, −1, −2 and −3, (−1/−3) lies 0.17 eV below the conduction-band bottom. A carrier in a wide orbital is counted from its band edge there, and moves with it from r²SCAN to HSE06. The energy of so spread an electron depends on the cell. At its one k-point, the perfect crystal's lowest empty level lies 0.04 eV above the conduction-band bottom.", "At a charge of −1, but for the move of the conduction-band bottom to HSE06's, electrons are bound hardly more deeply than in the perfect crystal, if at all, and may lie on the host. So that charge isn't counted. Whether a charge more negative than 0 is stable isn't known, since that turns on an energy that this method can't give.", "These numbers aren't settled, and are only for information. With the Fermi level at the valence-band top, the formation energy came out at 7.50 eV at a charge of −1 and 13.71 eV at −2. Counted from the valence-band top, the runs put the level (0/−1) at 3.30 eV.", "With the Fermi level less than 0.55 eV above the valence-band top its energy is below zero, so it would form until it had pushed the Fermi level back."]}, "run_times": {"this_property": ["Our DFT code, r²SCAN single point (28 atoms, 36 k-points): 16 s on 4 vCPUs (AMD EPYC).", "Our DFT code, HSE06 single point with band energies (28 atoms, 32 k-points, bands at 3 k-points): 2.3 min on 16 vCPUs (AMD EPYC).", "Our DFT code, r²SCAN single point with band energies (28 atoms, 64 k-points, bands at 4 k-points): 22 s on 4 vCPUs (AMD EPYC).", "Our DFT code, r²SCAN DFPT Γ-point phonons, permittivity and Born charges with their ground state (28 atoms, 48 k-points, further k-points of its own for the field's response): 2.2 min on 16 vCPUs (AMD EPYC).", "pydefect, finite-size charge corrections, 34 runs: 2 to 4 s each on 4 vCPUs, summing to 97 s.", "Its runs, timed or not, include those on the perfect crystal, and any on an element, but not those behind its hull of competing phases."]}}